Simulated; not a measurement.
{"formula": "Ca2MnIr4Ge3", "space_group": "P-4m2", "property": "Bader charges", "method": {"name": "r²SCAN, with Bader's analysis of the density", "program": "our DFT code", "known_error": "In our tests on over 100 crystals, our DFT code's and VASP's mean charges of an element differed by 0.01 e in the median, and by about 0.3 e at most, in perchlorates, where our DFT code's match a calculation with all the electrons."}, "notes": ["Sites are numbered by element in the order of the structure's list, and are given only where an element's atoms differ by 0.05 e or more.", "A Bader charge is not an oxidation state: in a salt it's usually smaller, and in an alloy it also counts how the atoms share the space.", "Our own script averages the atoms' charges, and gives any maximum of the density on a bond between two like atoms of a non-metal or metalloid to those atoms.", "Electrons between the atoms, as in an electride, count as an atom's unless the density has a maximum there.", "The values leave out spin–orbit coupling.", "The remaining notes are on the crystal's structure and ground state.", "A non-collinear magnetic order, of which none was calculated, may be lower.", "r²SCAN can give a metal moments that are too large, or that the real one lacks, and can choose the wrong order."], "values": {"mean_charges_e": {"Ca": 1.44, "Mn": 0.77, "Ir": -1.14, "Ge": 0.3}, "charges_of_unlike_sites_e": {"Ir1": -0.85, "Ir2": -0.85, "Ir3": -1.43}, "mean_basin_volumes_Å3": {"Ca": 13.0, "Mn": 12.2, "Ir": 23.7, "Ge": 15.3}}, "structure": {"cell": {"a": 4.166, "c": 10.311}, "sites": [["Ca", "2g", 0, 0.5, 0.2532], ["Mn", "1a", 0, 0, 0], ["Ir", "1c", 0.5, 0.5, 0.5], ["Ir", "1d", 0, 0, 0.5], ["Ir", "2g", 0, 0.5, 0.8663], ["Ge", "1b", 0.5, 0.5, 0], ["Ge", "2g", 0, 0.5, 0.6285]], "relaxed_in": "r²SCAN", "starting_structure": "a calculated one from the Alexandria database"}, "ground_state": {"method": "r²SCAN", "program": "our DFT code", "energy_above_hull_meV_per_atom": 5, "magnetic_order": "antiferromagnetic"}, "run_times": {"this_property": ["Our DFT code, r²SCAN single point with Bader charges (20 atoms, 294 k-points, spin-polarised): 85 s on 16 vCPUs (AMD EPYC)."]}}